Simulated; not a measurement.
{"formula": "BeSn2Br6", "space_group": "C2/c", "property": "electric field gradients and quadrupole couplings", "method": {"name": "r²SCAN+rVV10", "program": "dft", "known_error": "In our tests on 74 crystals, 83 quadrupole couplings of various elements lay typically 10% from the measured ones, and within 25% four times in five, though small ones can be far off."}, "notes": ["The gradients are for atoms at rest. Vzz is the tensor's principal value of largest size. A coupling is the size of eQVzz/h, for the isotope's tabulated quadrupole moment Q (Stone, IAEA, INDC(NDS)-0833, 2021). A site's number counts its element's sites in the structure's order.", "Spin–orbit coupling is left out, which can move the gradients at and beside Sn. In our tests it moved some heavy elements' by next to nothing, and Bi's in Bi₂Se₃ by over half.", "The remaining notes are on the crystal's structure and ground state.", "The gap of a halide in r²SCAN+rVV10 is typically 25 to 35% too narrow, by our tests."], "caution": "Some of these results are doubtful; see the notes after them.", "structure": {"cell": {"a": 16.694, "b": 8.866, "c": 10.607, "beta": 135.24}, "sites": [["Be", "4e", 0, 0.0956, 0.25], ["Sn", "8f", 0.1246, 0.3449, 0.7195], ["Br", "8f", 0.129, 0.2487, 0.4784], ["Br", "8f", 0.1013, 0.3487, 1.0291], ["Br", "8f", 0.1115, -0.0293, 0.2492]], "relaxed_in": "r²SCAN+rVV10", "starting_structure": "a calculated one from the Alexandria database"}, "values": {"sites": {"Be": {"Vzz_1e21_V_per_m2": 0.12, "asymmetry": 0.93, "isotope": "9Be", "quadrupole_coupling_size_MHz": 0.153, "highest_NQR_line_MHz": 0.087}, "Sn": {"Vzz_1e21_V_per_m2": -14.4, "asymmetry": 0.42}, "Br1": {"Vzz_1e21_V_per_m2": 26.4, "asymmetry": 0.75, "Vzz_axis": "at 32° to its shortest bond (to Be)", "isotope": "79Br", "quadrupole_coupling_size_MHz": 197, "highest_NQR_line_MHz": 108}, "Br2": {"Vzz_1e21_V_per_m2": 23.5, "asymmetry": 0.7, "Vzz_axis": "towards a neighbouring Sn", "isotope": "79Br", "quadrupole_coupling_size_MHz": 175, "highest_NQR_line_MHz": 94.4}, "Br3": {"Vzz_1e21_V_per_m2": 26.6, "asymmetry": 0.66, "Vzz_axis": "at 25° to its shortest bond (to Be)", "isotope": "79Br", "quadrupole_coupling_size_MHz": 198, "highest_NQR_line_MHz": 106}}}, "ground_state": {"method": "r²SCAN+rVV10", "program": "dft", "energy_above_hull_meV_per_atom": 54, "magnetic_order": "none"}, "notes_on_the_results": {"notes": ["By Löwdin's projections, Br1's p orbital along the axis of Vzz holds 1.56 electrons, and the two across it 1.86 each on average; Br2's p orbital along the axis of Vzz holds 1.62 electrons, and the two across it 1.86 each on average; Br3's p orbital along the axis of Vzz holds 1.58 electrons, and the two across it 1.86 each on average. These counts move charge from anions to cations, so they compare only between sites with like neighbours, and to about 0.03 electron. In our tests such counts followed large changes of a gradient, but not always those of about 10%.", "Where the asymmetry is near 1, Vzz's sign and axis say little.", "The remaining notes are on the crystal's structure and ground state.", "The crystal's relaxation moved far from the starting structure."]}, "run_times": {"this_property": ["r²SCAN+rVV10 single point with electric field gradients (18 atoms, 84 k-points): 12 s on 16 vCPUs (Intel Xeon).", "r²SCAN+rVV10 single point (18 atoms, 84 k-points): 21 s on 16 vCPUs (Intel Xeon).", "Together these used 8.8 vCPU-minutes."]}}